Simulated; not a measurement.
{"formula": "AlTaO4", "space_group": "P2_1/c", "property": "effective masses", "method": {"name": "r²SCAN without spin–orbit coupling or phonons, as the bare bands' conductivity masses, averaged over each edge's carriers at 300 K", "program": "The DFT code and BoltzTraP2 26.3.1", "known_error": "In our tests against HSE06 with spin–orbit coupling, r²SCAN's mean masses were 8% off for the electrons of 12 semiconductors and 13% off for the holes of nine, which were mostly too light."}, "notes": ["A carrier's mass is the harmonic mean over directions.", "The distance to the next band is the least at one k-point, among the states within 0.1 eV of the edge.", "Spin–orbit coupling on its heavy atoms can change the masses markedly.", "Values are capped at 50 mₑ. A heavier mass is only rough, and the interpolation's noise can make it far too light.", "The remaining notes are on the crystal's structure and ground state.", "The gap in r²SCAN is typically 20 to 30% too narrow, by our tests."], "structure": {"cell": {"a": 5.416, "b": 4.599, "c": 5.479, "beta": 114.49}, "sites": [["Al", "2a", 0, 0, 0], ["Ta", "2d", 0.5, 0, 0.5], ["O", "4e", 0.1497, 0.2009, 0.3477], ["O", "4e", 0.3404, 0.6884, 0.6437]], "relaxed_in": "r²SCAN", "starting_structure": "a calculated one from the Alexandria database"}, "values": {"electron_mass_mₑ": 0.83, "electron_masses_by_direction_mₑ": {"along c": 0.4, "along b": 0.87, "normal to the bc plane": "over 50"}, "electron_density_of_states_mass_mₑ": 2.3, "effective_density_of_conduction_states_at_300_K_per_cm3": 8.6e+19, "conduction_bottom_at": "Γ", "distance_to_the_next_conduction_band_eV": 0.15, "hole_mass_mₑ": 2.4, "hole_masses_by_direction_mₑ": {"at 17° from c": 1.7, "along b": 2.0, "at 17° from the normal to the bc plane": 5.4}, "hole_density_of_states_mass_mₑ": 2.8, "effective_density_of_valence_states_at_300_K_per_cm3": 1.2e+20, "valence_top_at": "Γ", "distance_to_the_next_valence_band_eV": 0.36}, "ground_state": {"method": "r²SCAN", "program": "dft", "energy_above_hull_meV_per_atom": 64, "magnetic_order": "none"}, "notes_on_the_results": {"notes": ["Electrons, whose edge lies at Γ: 0.40 mₑ along c, 0.87 along b and 160 normal to the bc plane, with a harmonic mean of 0.83. Their density-of-states mass, with all bands and valleys, is 2.27 mₑ. At the edge's own wavevector, the next band lies 0.20 eV higher. Among the states within 0.1 eV of the edge, that vertical distance falls to about 0.15 eV.", "The remaining notes are on the crystal's structure and ground state.", "The crystal lies 64 meV per atom above another structure of this formula, a measured one (COD 9004254) in space group Pbcn."]}, "run_times": {"this_property": ["r²SCAN single point with band energies (12 atoms, 72 k-points, bands at 129 k-points): 14 s on 4 vCPUs (AMD EPYC).", "r²SCAN single point with band energies, 4 runs (12 atoms, 72 k-points): from 7 s (bands at 266 k-points) to 8 s (bands at 320 k-points) on 16 vCPUs (AMD EPYC), summing to 30 s.", "BoltzTraP2, band interpolation and Boltzmann transport (12 atoms, 5 bands, 626 irreducible k-points): 11 s on 4 vCPUs (AMD EPYC).", "Together these used 9.7 vCPU-minutes."]}}